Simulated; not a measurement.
{"formula": "Sc3RuRh2Ga3", "space_group": "P-62m", "property": "Mössbauer parameters", "of": {"nucleus": "99Ru"}, "method": {"name": "r²SCAN", "program": "dft", "known_error": "In our tests its isomer shifts missed 11 measured ones by 0.06 mm/s on average, of a range of 1.9."}, "notes": ["The parameters are for atoms at rest. Velocities are for the γ ray of 89.4 keV. The coupling is eQVzz, for the excited level's tabulated quadrupole moment Q of +231 mb (Stone, IAEA, INDC(NDS)-0833, 2021).", "The isomer shift is against Ru metal, from the density at the nucleus by a straight line that is fitted to the measured shifts of 11 sites. Four of those are complex ions, which we calculated in salts of our own choice. We haven't compared this nucleus's calculated couplings with measured ones."], "structure": {"cell": {"a": 7.268, "c": 3.244}, "sites": [["Sc", "3f", 0.3895, 0, 0], ["Ru", "1a", 0, 0, 0], ["Rh", "2d", "1/3", "2/3", 0.5], ["Ga", "3g", 0.724, 0, 0.5]], "relaxed_in": "r²SCAN", "starting_structure": "a calculated one from the Open Quantum Materials Database"}, "values": {"sites": {"Ru": {"isomer_shift_mm_per_s": -0.34, "quadrupole_coupling_mm_per_s": 0.56, "Vzz_1e21_V_per_m2": 7.18, "asymmetry": 0, "Vzz_axis": "along c"}}}, "ground_state": {"method": "r²SCAN", "program": "dft", "energy_above_hull_meV_per_atom": 41, "magnetic_order": "none"}, "notes_on_the_results": {"notes": ["By Löwdin's projections, Ru's d orbitals hold 7.56 electrons, and dxy + dx²−y² − (dxz + dyz)/2 − dz² is +0.28, with z along the axis of Vzz. These counts move charge from anions to cations, so they compare only between sites with like neighbours, and to about 0.03 electron. A positive imbalance makes Vzz more positive, but uneven p orbitals, which aren't counted, often outweigh it."]}, "run_times": {"this_property": ["r²SCAN single point with electric field gradients (9 atoms, 3,600 k-points): 25 s on 16 vCPUs (AMD EPYC).", "r²SCAN single point with electric field gradients (9 atoms, 1,620 k-points): 72 s on 4 vCPUs (Intel Xeon).", "r²SCAN single point (9 atoms, 735 k-points): 28 s on 4 vCPUs (AMD EPYC).", "Together these used 13 vCPU-minutes."]}}